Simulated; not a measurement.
{"formula": "Zr2TiNiIr2Al3", "space_group": "Amm2", "property": "Bader charges", "method": {"name": "r²SCAN, with Bader's analysis of the density", "program": "our DFT code", "known_error": "In our tests on over 100 crystals, our DFT code's and VASP's mean charges of an element differed by 0.01 e in the median, and by about 0.3 e at most, in perchlorates, where our DFT code's match a calculation with all the electrons."}, "notes": ["Sites are numbered by element in the order of the structure's list, and are given only where an element's atoms differ by 0.05 e or more.", "A Bader charge is not an oxidation state: in a salt it's usually smaller, and in an alloy it also counts how the atoms share the space.", "Our own script averages the atoms' charges, and gives any maximum of the density on a bond between two like atoms of a non-metal or metalloid to those atoms.", "Electrons between the atoms, as in an electride, count as an atom's unless the density has a maximum there.", "The values leave out spin–orbit coupling."], "values": {"mean_charges_e": {"Zr": 1.61, "Ti": 1.48, "Ni": -3.01, "Ir": -2.89, "Al": 1.36}, "charges_of_unlike_sites_e": {"Al1": 1.43, "Al2": 1.33}, "mean_basin_volumes_Å3": {"Zr": 13.3, "Ti": 10.1, "Ni": 24.6, "Ir": 28.1, "Al": 9.2}}, "structure": {"cell": {"a": 3.223, "b": 12.433, "c": 7.244}, "sites": [["Zr", "4d", 0, 0.1991, 0], ["Ti", "2a", 0, 0, 0.4065], ["Ni", "2a", 0, 0, 0.8034], ["Ir", "4e", 0.5, 0.1608, 0.3059], ["Al", "2b", 0.5, 0, 0.0618], ["Al", "4e", 0.5, 0.1234, 0.67]], "relaxed_in": "r²SCAN", "starting_structure": "a calculated one from the Open Quantum Materials Database"}, "ground_state": {"method": "r²SCAN", "program": "our DFT code", "energy_above_hull_meV_per_atom": 54, "magnetic_order": "none"}, "run_times": {"this_property": ["Our DFT code, r²SCAN single point with Bader charges (9 atoms, 600 k-points): 52 s on 4 vCPUs (AMD EPYC)."]}}